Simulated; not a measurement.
{"formula": "C2H14CuF8N2O4V2", "space_group": "P-1", "property": "effective masses", "method": {"name": "r²SCAN+U+rVV10 without spin–orbit coupling or phonons, as the bare bands' conductivity masses, averaged over each edge's carriers at 300 K", "program": "The DFT code and BoltzTraP2 26.3.1"}, "notes": ["A carrier's mass is the harmonic mean over directions.", "The distance to the next band is the least at one k-point, among the states within 0.1 eV of the edge.", "A density-of-states mass is that of one band with both spins which would hold as many carriers.", "The moments are held in their order, which a real crystal may have lost at 300 K. Another order, even of nearly the same energy, can halve or double a heavy mass.", "Values are capped at 50 mₑ. A heavier mass is only rough, and the interpolation's noise can make it far too light.", "These masses can depend strongly on the U, and with the same U two codes differed by a quarter in one of our tests. Real carriers in such a crystal may hop as small polarons, which are left out.", "Coordinates of k are in the reciprocal axes of the conventional cell.", "The remaining notes are on the crystal's structure and ground state.", "r²SCAN binds monovalent Cu in oxides too weakly against divalent Cu and the metal, by about 0.1 eV for each Cu atom in our test against measurement. So it makes Cu₂O unstable against CuO and Cu, though the real one is stable.", "r²SCAN+U+rVV10 can choose the wrong magnetic order, or give one to a crystal that really has none."], "caution": "Some of these results are doubtful; see the notes after them.", "values": {"electron_mass_mₑ": 21, "electron_masses_by_direction_mₑ": {"at 7° from a": 9.0, "at 8° from the normal to the ab plane": 34, "at 3° from the normal to the ac plane": "over 50"}, "electron_density_of_states_mass_mₑ": 9.8, "effective_density_of_conduction_states_at_300_K_per_cm3": 7.7e+20, "conduction_bottom_at": "zone-boundary point k = (0, 0.5, 0)", "distance_to_the_next_conduction_band_of_its_spin_eV": 1.47, "distance_to_the_conduction_bottom_of_the_other_spin_eV": 2.31, "hole_mass_mₑ": 14, "hole_masses_by_direction_mₑ": {"at 4° from a": 5.0, "at 4° from the normal to the ac plane": "over 50", "normal to the ab plane": "over 50"}, "hole_density_of_states_mass_mₑ": 11, "effective_density_of_valence_states_at_300_K_per_cm3": 8.7e+20, "valence_top_at": "zone-boundary point k = (0, 0, 0.5)", "distance_to_the_next_valence_band_of_its_spin_eV": 0.04, "distance_to_the_valence_top_of_the_other_spin_eV": 1.47}, "structure": {"cell": {"a": 6.631, "b": 6.742, "c": 7.341, "alpha": 82.57, "beta": 67.08, "gamma": 72.39}, "sites": [["N", "2i", 0.0937, 0.4704, 0.2268], ["H", "2i", 0.0317, 0.4069, 0.7974], ["H", "2i", 0.1222, 0.6508, 0.5216], ["H", "2i", 0.1219, 0.3485, 0.1419], ["H", "2i", 0.1664, 0.2799, 0.4547], ["H", "2i", 0.2441, 0.5117, 0.1815], ["H", "2i", 0.2516, 0.8373, 0.6712], ["H", "2i", 0.3164, 0.6766, 0.8288], ["Cu", "1a", 0, 0, 0], ["V", "2i", 0.4491, 0.85, 0.2026], ["C", "2i", 0.0262, 0.407, 0.4384], ["O", "2i", 0.1878, 0.7825, 0.8082], ["O", "2i", 0.3592, 0.884, 0.4368], ["F", "2i", 0.1557, 0.8816, 0.1819], ["F", "2i", 0.2262, 0.2189, 0.8688], ["F", "2i", 0.4469, 0.1362, 0.1156], ["F", "2i", 0.492, 0.5603, 0.179]], "relaxed_in": "r²SCAN+U+rVV10 (U = 1 eV on V)", "starting_structure": "a measured one from the Crystallography Open Database"}, "ground_state": {"method": "r²SCAN+U+rVV10", "program": "dft", "energy_above_hull_meV_per_atom": 83, "magnetic_order": "ferrimagnetic", "kind_of_order_is_decided_in_this_method": false}, "notes_on_the_results": {"notes": ["The conduction band comes within 0.02 eV of its bottom at Γ too.", "Electrons, whose edge lies at the zone-boundary point k = (0, 0.5, 0): 8.99 mₑ at 7° from a, 34.0 at 8° from the normal to the ab plane and 250 at 3° from the normal to the ac plane, with a harmonic mean of 20.7. Their band comes within 0.02 eV of that edge at Γ, where the gap counts as direct. Their density-of-states mass, that of one band with both spins which would hold as many carriers as all their valleys do, is 9.81 mₑ. At the edge's own wavevector, the next band of its spin lies 1.57 eV higher. Among the states within 0.1 eV of the edge, that vertical distance falls to about 1.47 eV. The other spin's edge lies about 2.31 eV higher.", "The valence band comes within 0.02 eV of its top at Γ too.", "Holes, whose edge lies at the zone-boundary point k = (0, 0, 0.5): 5.03 mₑ at 4° from a, 59 at 4° from the normal to the ac plane and 6700 normal to the ab plane, with a harmonic mean of 13.9. Their band comes within 0.02 eV of that edge at Γ, where the gap counts as direct. Their density-of-states mass, that of one band with both spins which would hold as many carriers as all their valleys do, is 10.7 mₑ. At the edge's own wavevector, the next band of its spin lies 0.12 eV lower. Among the states within 0.1 eV of the edge, that vertical distance falls to about 0.04 eV. The other spin's edge lies about 1.47 eV lower.", "The gap of these bands, 0.92 eV, is well under HSE06's, 3.45, but HSE06 can overstate the gaps of such compounds, so either may be the nearer.", "The remaining notes are on the crystal's structure and ground state.", "The magnetic order is undecided, since the lowest states are too close to rank with confidence.", "The crystal has moments on Cu, which has no U, and in our tests on such compounds the gap in r²SCAN+U+rVV10 was typically a third of HSE06's."], "on_the_method": {"known_error": "We have no test on magnets or on bands as narrow as its electrons' and holes', whose masses depend strongly on the functional and the U, and whose real carriers often hop as small polarons."}}, "run_times": {"this_property": ["r²SCAN+U+rVV10 single point with band energies, 5 runs (33 atoms, 140 k-points, spin-polarised): from 26 s (bands at 1 k-point) to 68 s (bands at 320 k-points) on 16 vCPUs (AMD EPYC), summing to 4.1 min.", "BoltzTraP2, band interpolation and Boltzmann transport (33 atoms, 3 bands, 372 irreducible k-points): 3 s on 4 vCPUs (Intel Xeon).", "Together these used 66 vCPU-minutes."]}}